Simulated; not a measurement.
{"step": "Ta(CH3O)5(NH3)* → Ta(CH3OH)(CH3O)4(NH2)*", "face": "ε-TaN(10-11)", "about": "Part of a network of reactions for the thermal atomic layer deposition of TaN on itself. The slab was cut from the crystal at rev-vdW-DF2's lattice (a = 5.210, c = 2.913 Å), and is 9.2 Å thick, with its lowest 58% of atoms held and N outermost. In rev-vdW-DF2 it had the lowest surface energy of 12 endings with the film's own formula, of 4 low-index faces that aren't polar, each in its smallest cell. In rev-vdW-DF2's tests of this slab with Cl, CO and an adatom, a finer k-mesh than the energies' moved an energy of adsorption by up to 0.02 eV (0.7%), a wider cell (where the site was the same) by 0.006 eV (0.3%), and more held layers by 0.03 eV (1.1%), where the percentages are of those energies' mean size. Vibrations are taken on a rigid slab, so by the reduced mass the stretch of a bond to one of its N, other than H's, can be a quarter or more too low. The film is taken to be this form of the crystal, though it may grow in another, or be amorphous.", "method": "Plane-wave PAW DFT in our DFT code. rev-vdW-DF2 made the structures and vibrations, from starts that learned potentials proposed, and r²SCAN+rVV10, optB88-vdW and RPBE are single points on those structures. optB88-vdW is close kin to rev-vdW-DF2, so their agreement shows little, and RPBE has no dispersion, so it binds large fragments too weakly. A star marks what is adsorbed. Each fragment is alone in its cell on a clean face, where a film that grows is crowded and rough. Energies are electronic, with no zero-point energy unless they say so. The slab is Ta84N84, with its lowest 98 atoms held, in a cell of 1.96 nm² by 27.5 Å, with a dipole correction. Its k-mesh is 2×2 shifted for structures and 2×2 shifted for energies, which are extrapolated from a Gaussian smearing of 0.2 eV. Each energy had a search for lower electronic states. rev-vdW-DF2's also tested for a magnet, and the other methods have spin only where it found one. Wavenumbers are with the slab held still, so by the reduced mass the stretch of a bond to one of its atoms is too low, by up to about half where that atom is much the lighter. Reactants and products are each at their lowest found, and apart, from runs that aren't among those timed here. Atoms count as bonded within 1.22 times the sum of their covalent radii plus 0.1 Å, and hollows of different stacking aren't told apart.", "search": "The learned potential PET-MAD began 18 scans and 40 guesses with the bonds half made, and refined the lowest, which it also tried at 24 other places. Another learned potential climbed from 32 copies of the lowest tops. DFT tried 1 of the lowest paths, and a lower one may exist. Moves between sites and conformers are taken to be faster than the step. One calculator jumped between all these structures, which is the likely cause of any warning on its trajectory's energy.", "known_errors": ["Against 15 barriers of small molecules on Ru, Rh, Ir and NiAl, derived from measurements (three are those of functionals that match molecular beams, one of them RPBE), the mean absolute error was 0.41 eV (46% of the mean size) in rev-vdW-DF2, 0.50 (55%) in r²SCAN+rVV10, 0.35 (39%) in optB88-vdW and 0.16 (18%) in RPBE. On average rev-vdW-DF2 put the 7 from the gas 0.56 eV (77%) too low, the 5 splittings on the surface 0.29 eV (31%) too low and the 3 recombinations 0.28 eV (22%) too high. In rev-vdW-DF2, 29 differences between them of over 0.2 eV (0.87 on average) were 58% off, and 86% had the right sign. So rev-vdW-DF2 missed our pass mark (0.2 eV and 25%, with differences under 50% off and 85% right in sign). RPBE met it. Trends between faces are barely tested. No measured case had a halogen, a precursor or a large ligand, or was on Mo or a silicide.", "In all 26 whole reactions that were checked against tabulated enthalpies (of metal halides, carbonyls and RuO₄), all four methods put the way from the gaseous precursor to the film too far uphill, by a mean 1.6 to 1.9 eV a molecule (47% to 57% of the mean size). Their spread doesn't show this error, and how it's shared among the steps is unknown.", "A random 162 steps were searched again on PET-MAD alone, about three times as hard and from another seed. In rev-vdW-DF2 its top was over 0.1 eV lower (about 14% of a typical barrier) in 24, and that much higher in 11. Only 10 of the lower ones were converged saddles that lead to the products, and those were at most 0.5 eV lower.", "As a test of the program alone, VASP made r²SCAN+rVV10 single points on the same structures for 1099 steps of smaller fragments without spin. Its barriers differed from our DFT code's by a mean 0.004 eV (0.6% of their mean size), and by at most 0.03."], "outcome": "The top is a saddle that was converged on DFT's forces, with a negative curvature along its mode. DFT relaxations from its two sides gave the structures before and after it. Those could stop at 0.05 eV/Å, so either may be a shelf and no true minimum.", "top_above_the_reactants_eV": {"r²SCAN+rVV10": 1.87, "optB88-vdW": 1.95, "RPBE": 2.04}, "reaction_energy_eV": {"rev-vdW-DF2": 0.57, "r²SCAN+rVV10": 0.6, "optB88-vdW": 0.59, "RPBE": 0.35, "range": "0.25 eV, 47% of their mean size (0.03 eV without RPBE)", "signs": "agree"}, "rates": {"about": "By transition-state theory, at kT/h over the highest in free energy of the top and the two sides, with no tunnelling, diffusion or count of equivalent paths. Where two fragments meet, a constant is per site, and is to be multiplied by both coverages. The adsorbate's atoms vibrate harmonically on a rigid slab, with imaginary modes and those under 50 cm⁻¹ raised to that, which understates the entropy of what is loosely bound.", "°C": [200, 300, 400], "forward": {"rev-vdW-DF2_zero_point_change_to_the_top_eV": -0.15, "rev-vdW-DF2_prefactor_over_the_top_at_300_°C_per_s": "5.0e+12", "log10_rate_constant_per_s": {"rev-vdW-DF2": [-5.7, -2.4, -0.2], "r²SCAN+rVV10": [-5.6, -2.4, -0.1], "optB88-vdW": [-6.5, -3.1, -0.8], "RPBE": [-7.4, -3.9, -1.4], "range": [1.8, 1.5, 1.3], "range_without_RPBE": [0.9, 0.7, 0.7]}}, "backward": {"rev-vdW-DF2_zero_point_change_to_the_top_eV": -0.17, "rev-vdW-DF2_prefactor_over_the_top_at_300_°C_per_s": "2.9e+12", "log10_rate_constant_per_s": {"rev-vdW-DF2": [0.3, 2.4, 4.0], "r²SCAN+rVV10": [0.7, 2.8, 4.3], "optB88-vdW": [-0.3, 1.9, 3.5], "RPBE": [-3.8, -0.9, 1.1], "range": [4.5, 3.7, 3.2], "range_without_RPBE": [1.0, 0.9, 0.8]}}}, "in_rev-vdW-DF2": {"apart": {"Ta(CH3O)5(NH3)*": "Ta to 1 N and 4 Ta; O to 1 Ta (×3)", "Ta(CH3OH)(CH3O)4(NH2)*": "Ta to 1 N and 4 Ta; O to 1 Ta (×2); N to 1 Ta"}, "along_the_path": {"before": {"eV_against_the_top_on_the_structures_mesh": -0.84, "parting_N27–H28_Å": 1.02, "forming_O11–H28_Å": 2.19, "bonded": "Ta to 1 N and 3 Ta; O to 1 Ta (×3); C to 1 Ta; H to 1 Ta"}, "top": {"eV_against_the_top_on_the_structures_mesh": 0.0, "parting_N27–H28_Å": 1.52, "forming_O11–H28_Å": 1.08, "bonded": "Ta to 1 N and 3 Ta; O to 1 Ta (×3); C to 1 Ta"}, "after": {"eV_against_the_top_on_the_structures_mesh": -0.02, "parting_N27–H28_Å": 1.9, "forming_O11–H28_Å": 1.0, "bonded": "Ta to 1 N and 3 Ta; O to 1 Ta (×3); C to 1 Ta"}}, "at_the_top": {"bonds_to_the_slab_Å": {"Ta1–N(s)": [2.0], "Ta1–Ta(s)": [3.29, 3.4, 3.52], "O16–Ta(s)": [2.19], "C17–Ta(s)": [2.7], "O21–Ta(s)": [2.4], "O26–Ta(s)": [2.09]}, "own_bonds_Å": {"Ta1–O6": 1.92, "C2–O6": 1.4, "Ta1–O11": 2.19, "C7–O11": 1.44, "Ta1–O16": 2.11, "C12–O16": 1.42, "Ta1–O21": 2.1, "C17–O21": 1.41, "Ta1–O26": 2.2, "C22–O26": 1.43, "Ta1–N27": 2.17}, "bader_charge_e": -0.33, "bader_charges_e": {"Ta1": 2.79, "C2": 0.49, "O6": -1.12, "C7": 0.46, "O11": -1.14, "C12": 0.47, "O16": -1.16, "C17": 0.43, "O21": -1.17, "C22": 0.47, "O26": -1.19, "N27": -1.21}, "work_function_eV": {"clean": 4.27, "with_it": 3.26}, "d_band_centre_of_the_bonded_atoms_when_clean_eV": 0.9, "largest_move_of_a_slab_atom_Å": 0.17, "wavenumbers_cm-1": "336i 51 64 71 73 92 101 112 121 130 139 152 161 173 180 190 195 201 208 228 230 243 256 272 280 288 314 331 335 352 364 389 441 448 465 502 514 615 670 777 1010 1013 1020 1038 1064 1081 1107 1111 1115 1119 1128 1136 1140 1149 1157 1263 1356 1367 1395 1411 1416 1422 1426 1431 1434 1439 1442 1445 1451 1466 1492 1506 2152 2534 2594 2804 2828 2889 2903 2945 2947 2972 2973 2991 3003 3007 3022 3030 3398 3495"}}, "run_times": ["a search for a fragment's poses with the learned potential PET-MAD (198 atoms): 3,952 s on 16 vCPUs (Intel Xeon).", "a search for a step's saddles with the learned potential PET-MAD (198 atoms): 3,789 s on 16 vCPUs (Intel Xeon).", "rev-vdW-DF2 search for a saddle and its ends in our DFT code, with the learned potential PET-MAD choosing the steps, 2 runs (198 atoms): 2,703 to 6,223 s each on 16 vCPUs (AMD EPYC, Intel Xeon).", "rev-vdW-DF2 relaxation of a slab in our DFT code (168 atoms): 202 s on 16 vCPUs (Intel Xeon).", "a run of our DFT code that needed more memory, 2 runs (168 to 198 atoms): 312 to 491 s each on 16 vCPUs (AMD EPYC).", "rev-vdW-DF2 single point on a slab in our DFT code, with a search for lower electronic states, 2 runs (168 to 198 atoms): 890 to 1,059 s each on 32 vCPUs (AMD EPYC).", "r²SCAN+rVV10 single point on a slab in our DFT code, with a search for lower electronic states, 2 runs (168 to 198 atoms): 1,000 to 1,150 s each on 16 vCPUs (Intel Xeon).", "optB88-vdW single point on a slab in our DFT code, with a search for lower electronic states, 2 runs (168 to 198 atoms): 189 to 496 s each on 16 vCPUs (AMD EPYC, Intel Xeon).", "RPBE single point on a slab in our DFT code, with a search for lower electronic states, 2 runs (168 to 198 atoms): 429 to 431 s each on 16 vCPUs (Intel Xeon).", "rev-vdW-DF2 single point on a slab in our DFT code, with a search for lower electronic states (168 atoms): 192 s on 16 vCPUs (AMD EPYC).", "searches for saddles and their ends with a learned potential, and not DFT (198 atoms): 64 s on one shared H100.", "rev-vdW-DF2 force constants of an adsorbate by finite differences in our DFT code, 5 runs (198 atoms): 3,995 to 6,296 s each on 16 vCPUs (AMD EPYC, Intel Xeon)."]}